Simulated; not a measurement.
{"formula": "LaMoB4", "space_group": "Pbam", "property": "spin–orbit splittings at the band edges", "method": {"name": "r²SCAN with spin–orbit coupling", "program": "dft", "known_error": "In our tests on 11 semiconductors with no atom heavier than tellurium, r²SCAN's split-off energies were typically 5% under the measured ones (in Carrier and Wei, arXiv:cond-mat/0403409), while its gaps are usually too narrow, and its spin splittings have had only one test against measurement (Sakano et al., arXiv:1205.3005)."}, "notes": ["The bands, and so the gap, were made self-consistent with spin–orbit coupling, with no atom moved.", "The crystal has an inversion, which with time reversal keeps every level twofold, so no band's spins are split.", "Coordinates of k are in the reciprocal axes of the conventional cell.", "The remaining notes are on the crystal's structure and ground state.", "In an intermetallic compound, boride, carbide or silicide of a transition metal, the gap in r²SCAN can be too wide as well as too narrow."], "values": {"r²SCAN_gap_without_the_coupling_eV": 0.29, "r²SCAN_gap_with_the_coupling_eV": 0.29, "valence_top_at": "near k = (0.28, 0, 0)", "conduction_bottom_at": "near k = (0, 0, 0.25)", "valence_spin_splitting_meV": 0, "valence_spin_splitting_coefficient_α_eV_Å": 0, "conduction_spin_splitting_meV": 0, "conduction_spin_splitting_coefficient_α_eV_Å": 0}, "structure": {"cell": {"a": 6.174, "b": 11.961, "c": 3.769}, "sites": [["La", "4g", 0.1239, 0.1508, 0], ["Mo", "4g", 0.1244, 0.4191, 0], ["B", "4h", 0.0235, 0.6881, 0.5], ["B", "4h", 0.1111, 0.5454, 0.5], ["B", "4h", 0.1413, 0.9674, 0.5], ["B", "4h", 0.2241, 0.8185, 0.5]], "relaxed_in": "r²SCAN", "starting_structure": "a calculated one from the Alexandria database"}, "ground_state": {"method": "r²SCAN", "program": "dft", "energy_above_hull_meV_per_atom": 43, "magnetic_order": "none"}, "notes_on_the_results": {"notes": ["Without the coupling, neither edge is a threefold level that lies clear of the other bands, so no split-off energy is given."]}, "run_times": {"this_property": ["r²SCAN+SOC single point with band energies (24 atoms, 60 k-points, with a search for the band edges over many further k-points): 26 s on 16 vCPUs (AMD EPYC)."]}}